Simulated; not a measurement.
{"formula": "Cr2PdAu6", "space_group": "C2/m", "property": "plasma frequency and Fermi velocity", "method": {"name": "r²SCAN", "program": "The DFT code and BoltzTraP2 26.3.1", "known_error": "In our tests on 28 metals, its plasma frequencies missed the measured ones by 13% in the median and were mostly too high, most of all in the magnets Fe and FeSn, at 1.7 and 2.6 times the measured."}, "notes": ["BoltzTraP2 interpolated the bands from 1499 irreducible k-points. The sums over the Fermi surface are at 300 K, without spin–orbit coupling. The plasma frequency is Drude's, unscreened. All electrons are taken to have one mean free path λ, which isn't calculated. Correlations that make electrons heavier are left out.", "These are the figures of the magnetic order that is given, and can change much with that order.", "The remaining notes are on the crystal's structure and ground state.", "r²SCAN can give a metal moments that are too large, or that the real one lacks, and can choose the wrong order."], "values": {"plasma_frequency_eV": 4.17, "rms_fermi_velocity_1e5_m_per_s": 6.1, "resistivity_times_mean_free_path_1e-16_ohm_m2": 18.6, "lowest_plasma_frequency_eV": 3.6, "highest_plasma_frequency_eV": 4.53, "resistivity_times_mean_free_path_along_best_axis_1e-16_ohm_m2": 16.6, "resistivity_times_mean_free_path_along_worst_axis_1e-16_ohm_m2": 24.1}, "structure": {"cell": {"a": 12.277, "b": 4.004, "c": 6.47, "beta": 109.22}, "sites": [["Cr", "4i", 0.4442, 0, 0.6664], ["Pd", "2a", 0, 0, 0], ["Au", "4i", 0.1058, 0, 0.6671], ["Au", "4i", 0.2196, 0, 0.3358], ["Au", "4i", 0.3382, 0, 0.9987]], "relaxed_in": "r²SCAN", "starting_structure": "a calculated one from the Alexandria database"}, "ground_state": {"method": "r²SCAN", "program": "dft", "energy_above_hull_meV_per_atom": 0, "magnetic_order": "antiferromagnetic"}, "notes_on_the_results": {"notes": ["The plasma frequency is 4.53 eV at 13° from [10−1], 4.32 along b and 3.60 at 23° from [101], with a root mean square of 4.17. On their own k-mesh, these sums have 0.30 states per eV and atom at the Fermi level.", "The resistivity times λ is 16.6 × 10⁻¹⁶ Ω m² along b, 16.7 at 8° from [10−1] and 24.1 at 28° from [101], with a harmonic mean of 18.6."]}, "run_times": {"this_property": ["r²SCAN single point with band energies, 12 runs (18 atoms, 288 k-points, spin-polarised): from 53 s (bands at 69 k-points) to 2.1 min (bands at 320 k-points) on 16 vCPUs, summing to 17 min.", "BoltzTraP2, band interpolation and Boltzmann transport, 4 runs (18 atoms): from 5 s (14 bands, 69 irreducible k-points) to 18 s (16 bands, 1,499 irreducible k-points) on 4 vCPUs (AMD EPYC), summing to 40 s.", "Together these used 4.7 vCPU-hours."]}}